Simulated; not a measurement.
{"formula": "NbRh4Zn3", "space_group": "P4/mmm", "property": "plasma frequency and Fermi velocity", "method": {"name": "r²SCAN", "program": "The DFT code and BoltzTraP2 26.3.1", "known_error": "In our tests on 28 metals, its plasma frequencies missed the measured ones by 13% in the median and were mostly too high, most of all in the magnets Fe and FeSn, at 1.7 and 2.6 times the measured."}, "notes": ["BoltzTraP2 interpolated the bands from 180 irreducible k-points. The sums over the Fermi surface are at 300 K, without spin–orbit coupling. The plasma frequency is Drude's, unscreened. All electrons are taken to have one mean free path λ, which isn't calculated. Correlations that make electrons heavier are left out."], "structure": {"cell": {"a": 4.262, "c": 6.119}, "sites": [["Nb", "1a", 0, 0, 0], ["Rh", "4i", 0, 0.5, 0.2541], ["Zn", "1b", 0, 0, 0.5], ["Zn", "1c", 0.5, 0.5, 0], ["Zn", "1d", 0.5, 0.5, 0.5]], "relaxed_in": "r²SCAN", "starting_structure": "a calculated one from the Alexandria database"}, "values": {"plasma_frequency_eV": 3.63, "rms_fermi_velocity_1e5_m_per_s": 5.21, "resistivity_times_mean_free_path_1e-16_ohm_m2": 21.7, "lowest_plasma_frequency_eV": 3.46, "highest_plasma_frequency_eV": 3.96, "resistivity_times_mean_free_path_along_best_axis_1e-16_ohm_m2": 18.6, "resistivity_times_mean_free_path_along_worst_axis_1e-16_ohm_m2": 23.6}, "ground_state": {"method": "r²SCAN", "program": "dft", "energy_above_hull_meV_per_atom": 0, "magnetic_order": "none"}, "notes_on_the_results": {"notes": ["The plasma frequency is 3.46 eV in the ab plane and 3.96 along c, with a root mean square of 3.63. On their own k-mesh, these sums have 0.26 states per eV and atom at the Fermi level.", "The resistivity times λ is 23.6 × 10⁻¹⁶ Ω m² in the ab plane and 18.6 along c, with a harmonic mean of 21.7."]}, "run_times": {"this_property": ["r²SCAN single point with band energies, 2 runs (8 atoms, 392 k-points): 12 s (bands at 75 k-points) and 21 s (bands at 180 k-points) on 4 vCPUs (AMD EPYC).", "r²SCAN single point with band energies (8 atoms, 392 k-points, bands at 320 k-points): 11 s on 16 vCPUs (AMD EPYC).", "BoltzTraP2, band interpolation and Boltzmann transport, 2 runs (8 atoms, 6 bands): 8 s (180 irreducible k-points) and 10 s (75 irreducible k-points) on 4 vCPUs.", "Together these used 6.3 vCPU-minutes."]}}